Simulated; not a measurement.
{"formula": "Sc3RhPdGa3Ge", "space_group": "P-6", "property": "Bader charges", "method": {"name": "r²SCAN, with Bader's analysis of the density", "program": "our DFT code", "known_error": "In our tests on over 100 crystals, our DFT code's and VASP's mean charges of an element differed by 0.01 e in the median, and by about 0.3 e at most, in perchlorates, where our DFT code's match a calculation with all the electrons."}, "notes": ["A Bader charge is not an oxidation state: in a salt it's usually smaller, and in an alloy it also counts how the atoms share the space.", "Our own script averages the atoms' charges, and gives any maximum of the density on a bond between two like atoms of a non-metal or metalloid to those atoms.", "Electrons between the atoms, as in an electride, count as an atom's unless the density has a maximum there."], "structure": {"cell": {"a": 6.863, "c": 3.824}, "sites": [["Sc", "3j", 0.0018, 0.4101, 0], ["Rh", "1a", 0, 0, 0], ["Pd", "1d", "1/3", "2/3", 0.5], ["Ga", "3k", 0.0126, 0.7572, 0.5], ["Ge", "1f", "2/3", "1/3", 0.5]], "relaxed_in": "r²SCAN", "starting_structure": "a calculated one from the Open Quantum Materials Database"}, "values": {"mean_charges_e": {"Sc": 1.59, "Rh": -1.4, "Pd": -1.64, "Ga": -0.06, "Ge": -1.54}, "mean_basin_volumes_Å3": {"Sc": 11.3, "Rh": 21.6, "Pd": 24.3, "Ga": 17.0, "Ge": 25.3}}, "ground_state": {"method": "r²SCAN", "program": "our DFT code", "energy_above_hull_meV_per_atom": 14, "magnetic_order": "none"}, "run_times": {"this_property": ["Our DFT code, r²SCAN single point with Bader charges (9 atoms, 832 k-points): 45 s on 4 vCPUs (AMD EPYC)."]}}